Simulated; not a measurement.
{"material": "amorphous SiO₂/largely crystalline HfO₂ with an oxide layer of 50% Ce and 50% Nb", "family": "dipole layers between amorphous silica and largely crystalline hafnia", "design": {"dopant": "Nb", "codopant": "Ce", "share": 50}, "added_cations_1e14_per_cm2": {"Ce": 3.63, "Nb": 3.63}, "method": "Learned potentials made this structure. NEP89 quenched the two films, and PET-MAD relaxed them, and then, with every mass set to 25 u, melted the middle of the stack at 5000 K, held it at 3200 K for 4.5 ps, cooled it to 1400 K in 9 ps and then to 100 K, and relaxed it. r²SCAN at 500 eV (PAW, Γ point, dipole correction) then relaxed it for up to 12 steps, towards 0.12 eV/Å. Atoms tagged 0 stayed where the potentials put them, and those tagged 2 moved as one body. The undoped stacks' and crystalline oxides' values were calculated beforehand in the DFT code, with the same PAW files. A threshold shift is the vacuum step of a blank, which is the same stack with a layer of HfO₂, less this stack's.", "check_against_measurements": "This method missed its check: for six elements, differences between mean shifts were 0.32 V off, where 0.25 was allowed and predicting no change gives 0.44. That supports a large change's direction, and not its size. The other quantities are unchecked. No measured shift was compared for Ce. No measured shift was compared for Nb.", "limits": "There is no silicon channel, gate metal or fixed charge, and the layer was put at the interface by hand. The potentials have no explicit long-range electrostatics. PET-MAD's energies favour large dipoles more than r²SCAN's do, so it probably exaggerates differences between layers. The slab's free faces can set its gap. The melt's height is fixed by an assumed volume for each oxide, which the added thickness mostly repeats.", "note": "This is one small glass. Its step scatters from glass to glass by 0.6 to 1.2 V, depending on the layer, so only the mean of many is a prediction. A state's shares are as the DFT code divides it among the atoms, and another division would give other shares.", "zero_of_the_shifts": "The blank only adds HfO₂ to HfO₂, which should shift nothing, yet its vacuum step lies 0.26 ± 0.05 V from that of the stack with no layer, for an unknown cause. So the zero of these shifts is unsure by about that much, and those from the blank were mostly more negative than the measured ones.", "threshold_shift_of_all_cells_V": {"mean": -0.477, "standard_error": 0.052, "cells": 123, "mean_from_the_stack_with_no_layer": -0.204}, "r2SCAN": {"vacuum_step_hafnia_less_silica_eV": -2.12, "slab_gap_eV": 1.696, "highest_filled_state_shares": {"O": 0.92, "Si": 0.01, "Hf": 0.0, "Nb": 0.01, "Ce": 0.05}, "lowest_empty_state_shares": {"O": 0.06, "Si": 0.0, "Hf": 0.01, "Nb": 0.0, "Ce": 0.93}, "threshold_shift_V": 0.528, "largest_force_left_eV_per_angstrom": 0.087, "dopants": {"Ce": {"effective_coordination_number": 5.38, "oxygen_bond_angstrom": 2.265, "share_of_its_oxygens_on_Si": 0.36, "share_of_its_oxygens_on_Hf": 0.5}, "Nb": {"effective_coordination_number": 4.5, "oxygen_bond_angstrom": 1.904, "share_of_its_oxygens_on_Si": 0.22, "share_of_its_oxygens_on_Hf": 0.44}}, "Si_O_Si_bridges": 42, "oxygens_on_one_Si": 12, "O_O_bonds": 0}, "structure_from_the_learned_potentials": {"cell_angstrom": [10.5, 10.5, 29.0], "elements": "O O O Si O Si O Si O O O Si Si O Si O Si O O Si O O O Si Si O O O Si Si O Si O Si O Si O Si O Si O O Si O Si O O O O Si O O O O O O O O O O Si O Si O Si O O O O O Si O O O O O Hf O Hf Hf Hf Hf O O O O Hf O O Hf O O Hf O O Hf O O Hf O O O Hf O O O O Hf O Hf Hf O O O Hf O Hf O Hf O Hf O O Hf O O O O O O O O O O Hf Hf O Hf O Hf O O Hf O Nb Nb O O O O Ce O O O Ce O O O O O O O O Nb O Ce Ce Nb O O", "tags": "00010110010111000001011011011100011010101001101101001010110000110101000111112111221121212222221222112111212122122211121211122221211211212212211211111111111111111111111111", "positions_angstrom": [[5.747, 2.725, 7.381], [1.735, 3.892, 5.412], [0.318, 4.396, 7.559], [6.124, 3.27, 8.871], [6.294, 5.914, 7.241], [3.777, 4.619, 10.488], [2.428, 4.264, 9.612], [0.259, 4.372, 5.931], [9.318, 0.576, 5.15], [9.14, 6.738, 11.449], [5.131, 6.697, 5.145], [10.334, 7.845, 11.574], [0.952, 4.692, 9.053], [0.823, 5.104, 14.239], [8.843, 1.992, 5.811], [10.344, 5.91, 5.528], [7.461, 5.685, 8.343], [9.013, 8.357, 5.79], [1.593, 8.544, 7.514], [6.303, 9.288, 11.0], [6.5, 4.325, 5.19], [5.583, 8.953, 9.577], [0.763, 2.057, 11.83], [5.953, 2.95, 5.792], [1.491, 7.9, 9.044], [4.876, 6.232, 13.971], [3.918, 0.04, 8.377], [4.012, 3.607, 11.765], [1.827, 4.142, 15.099], [4.21, 8.947, 8.734], [9.634, 3.344, 5.321], [9.035, 6.769, 5.992], [1.346, 0.962, 8.183], [0.963, 6.73, 14.038], [6.32, 1.734, 12.568], [6.416, 5.857, 5.612], [0.408, 8.422, 10.146], [2.049, 9.017, 6.032], [6.408, 2.091, 9.914], [10.226, 0.905, 8.214], [7.228, 6.438, 9.719], [4.352, 7.884, 7.484], [3.193, 3.701, 6.14], [1.129, 6.322, 9.006], [7.525, 6.487, 11.316], [0.735, 9.336, 5.174], [2.963, 8.356, 9.635], [8.594, 2.417, 11.446], [9.304, 1.963, 7.38], [7.217, 1.561, 11.233], [8.743, 6.346, 7.565], [9.842, 10.011, 7.487], [3.903, 5.478, 18.189], [4.4, 3.028, 5.227], [6.776, 7.896, 11.712], [3.531, 5.275, 6.621], [4.994, 4.29, 9.432], [4.679, 9.044, 14.358], [7.236, 1.981, 5.476], [2.794, 10.474, 6.139], [9.833, 9.723, 5.887], [7.792, 6.409, 5.037], [10.085, 2.429, 10.781], [10.423, 3.867, 10.036], [3.943, 6.858, 6.247], [9.904, 1.174, 9.746], [7.516, 4.09, 8.66], [7.962, 6.318, 15.257], [2.828, 7.73, 5.434], [3.059, 2.506, 7.262], [2.815, 0.906, 7.492], [7.416, 10.453, 10.908], [1.89, 5.609, 19.697], [5.546, 0.36, 20.037], [10.39, 0.246, 18.514], [8.954, 1.703, 16.326], [0.349, 5.693, 23.532], [1.355, 2.594, 15.174], [0.414, 1.238, 16.434], [0.441, 1.711, 19.804], [2.1, 8.357, 22.428], [7.348, 5.694, 23.532], [2.06, 0.384, 19.949], [3.883, 2.9, 18.345], [7.349, 6.946, 21.949], [6.711, 2.536, 18.028], [9.098, 8.357, 22.431], [5.633, 2.913, 20.287], [7.346, 4.222, 22.145], [5.595, 3.106, 22.435], [0.347, 9.472, 22.145], [9.097, 4.546, 23.96], [7.35, 0.441, 23.538], [7.346, 1.695, 21.957], [7.612, 10.004, 13.969], [0.348, 0.44, 23.539], [5.603, 9.794, 23.96], [2.098, 4.544, 23.962], [2.036, 9.468, 18.446], [5.363, 7.493, 16.462], [7.351, 9.474, 22.141], [5.53, 8.1, 20.123], [7.493, 6.573, 19.843], [3.845, 0.125, 18.203], [5.593, 1.738, 23.911], [0.403, 8.063, 18.28], [2.096, 6.986, 23.9], [0.304, 6.851, 19.903], [5.598, 6.989, 23.902], [3.847, 5.693, 23.531], [2.269, 4.1, 18.436], [3.845, 4.22, 22.142], [9.096, 9.792, 23.963], [9.1, 1.736, 23.911], [3.933, 6.055, 15.77], [2.091, 2.934, 20.284], [5.537, 4.236, 18.567], [2.096, 1.734, 23.913], [9.118, 9.157, 18.218], [5.596, 4.548, 23.957], [3.853, 1.44, 19.803], [5.609, 5.6, 20.07], [9.794, 9.08, 12.452], [2.096, 3.103, 22.437], [0.348, 6.945, 21.947], [3.848, 6.946, 21.947], [2.101, 9.791, 23.958], [6.658, 2.924, 14.978], [9.1, 6.987, 23.904], [1.674, 10.277, 16.674], [10.315, 7.672, 14.627], [0.348, 1.693, 21.955], [9.105, 9.375, 16.272], [7.525, 7.75, 18.082], [9.096, 3.105, 22.436], [3.816, 6.834, 19.797], [3.845, 1.694, 21.955], [5.601, 8.357, 22.428], [9.063, 2.39, 20.228], [3.85, 0.441, 23.538], [3.853, 9.473, 22.144], [0.851, 2.647, 17.988], [7.192, 1.548, 19.83], [0.348, 4.22, 22.145], [7.128, 1.813, 16.294], [6.909, 6.351, 16.616], [7.321, 5.23, 18.22], [2.105, 8.112, 20.346], [2.422, 9.586, 12.697], [6.901, 5.229, 12.12], [3.807, 7.755, 12.689], [9.045, 8.223, 20.24], [3.83, 6.112, 11.162], [1.98, 4.894, 16.565], [5.516, 9.348, 18.17], [3.538, 8.102, 18.237], [5.58, 4.893, 16.402], [9.25, 5.648, 19.939], [2.465, 7.076, 14.635], [7.616, 0.004, 18.576], [0.054, 0.346, 14.489], [4.117, 1.255, 13.97], [3.395, 4.278, 14.663], [5.539, 0.066, 13.904], [5.152, 9.766, 12.04], [1.97, 0.942, 13.196], [5.452, 4.025, 13.269], [9.338, 9.4, 14.342], [6.07, 0.29, 15.988], [1.061, 7.073, 12.408]]}, "structure_after_r2SCAN": {"cell_angstrom": [10.5, 10.5, 29.0], "elements": "O O O Si O Si O Si O O O Si Si O Si O Si O O Si O O O Si Si O O O Si Si O Si O Si O Si O Si O Si O O Si O Si O O O O Si O O O O O O O O O O Si O Si O Si O O O O O Si O O O O O Hf O Hf Hf Hf Hf O O O O Hf O O Hf O O Hf O O Hf O O Hf O O O Hf O O O O Hf O Hf Hf O O O Hf O Hf O Hf O Hf O O Hf O O O O O O O O O O Hf Hf O Hf O Hf O O Hf O Nb Nb O O O O Ce O O O Ce O O O O O O O O Nb O Ce Ce Nb O O", "tags": "00010110010111000001011011011100011010101001101101001010110000110101000111112111221121212222221222112111212122122211121211122221211211212212211211111111111111111111111111", "positions_angstrom": [[5.747, 2.725, 7.381], [1.735, 3.892, 5.412], [0.318, 4.396, 7.559], [6.089, 3.312, 8.848], [6.294, 5.914, 7.241], [3.695, 4.565, 10.412], [2.335, 4.286, 9.558], [0.259, 4.372, 5.931], [9.318, 0.576, 5.15], [9.072, 6.94, 11.34], [5.131, 6.697, 5.145], [10.205, 8.103, 11.405], [0.867, 4.761, 9.044], [0.52, 5.414, 13.98], [8.843, 1.992, 5.811], [10.344, 5.91, 5.528], [7.461, 5.685, 8.343], [9.013, 8.357, 5.79], [1.593, 8.544, 7.514], [6.246, 9.386, 10.91], [6.5, 4.325, 5.19], [5.587, 8.947, 9.499], [0.68, 2.32, 11.768], [5.953, 2.95, 5.792], [1.46, 7.947, 9.025], [4.617, 6.595, 13.855], [3.918, 0.04, 8.377], [3.9, 3.499, 11.641], [1.518, 4.45, 14.841], [4.193, 8.949, 8.708], [9.634, 3.344, 5.321], [9.035, 6.769, 5.992], [1.346, 0.962, 8.183], [0.728, 7.03, 13.858], [6.289, 1.673, 12.534], [6.416, 5.857, 5.612], [0.334, 8.608, 9.99], [2.049, 9.017, 6.032], [6.295, 2.148, 9.919], [10.226, 0.905, 8.214], [7.163, 6.481, 9.679], [4.352, 7.884, 7.484], [3.193, 3.701, 6.14], [1.053, 6.386, 9.046], [7.465, 6.644, 11.258], [0.735, 9.336, 5.174], [2.953, 8.345, 9.648], [8.497, 2.49, 11.391], [9.304, 1.963, 7.38], [7.153, 1.6, 11.178], [8.743, 6.346, 7.565], [9.842, 10.011, 7.487], [3.51, 5.971, 17.875], [4.4, 3.028, 5.227], [6.715, 8.033, 11.665], [3.531, 5.275, 6.621], [4.925, 4.321, 9.352], [4.437, 9.262, 14.137], [7.236, 1.981, 5.476], [2.794, 10.474, 6.139], [9.833, 9.723, 5.887], [7.792, 6.409, 5.037], [9.975, 2.56, 10.717], [10.275, 4.011, 10.004], [3.943, 6.858, 6.247], [9.904, 1.255, 9.737], [7.516, 4.09, 8.66], [7.623, 6.972, 15.002], [2.828, 7.73, 5.434], [3.059, 2.506, 7.262], [2.815, 0.906, 7.492], [7.385, 10.518, 10.786], [1.501, 6.13, 19.375], [5.188, 0.881, 19.742], [10.065, 0.712, 18.272], [8.608, 2.32, 15.967], [-0.05, 6.252, 23.237], [1.065, 2.907, 14.936], [-0.014, 1.541, 16.131], [0.06, 2.228, 19.508], [1.701, 8.916, 22.133], [6.949, 6.253, 23.237], [1.699, 0.918, 19.691], [3.506, 3.411, 18.072], [6.95, 7.505, 21.654], [6.347, 3.051, 17.749], [8.699, 8.916, 22.136], [5.255, 3.442, 19.999], [6.947, 4.781, 21.85], [5.196, 3.665, 22.139], [-0.052, 10.031, 21.85], [8.698, 5.105, 23.665], [6.95, 1.0, 23.243], [6.947, 2.254, 21.662], [7.387, 10.033, 13.83], [-0.051, 0.999, 23.244], [5.204, 10.353, 23.665], [1.699, 5.103, 23.667], [1.662, 9.984, 18.194], [4.955, 7.905, 16.302], [6.952, 10.034, 21.846], [5.165, 8.629, 19.828], [7.092, 7.126, 19.559], [3.48, 0.646, 17.935], [5.194, 2.297, 23.616], [0.026, 8.565, 18.003], [1.697, 7.545, 23.605], [-0.077, 7.362, 19.618], [5.199, 7.548, 23.607], [3.448, 6.252, 23.235], [1.864, 4.55, 18.167], [3.446, 4.779, 21.847], [8.697, 10.351, 23.668], [8.701, 2.295, 23.616], [3.565, 6.406, 15.653], [1.692, 3.47, 20.001], [5.168, 4.75, 18.286], [1.696, 2.293, 23.618], [8.757, 9.67, 17.949], [5.196, 5.107, 23.661], [3.485, 1.957, 19.525], [5.196, 6.133, 19.778], [9.642, 9.361, 12.233], [1.697, 3.662, 22.142], [-0.051, 7.504, 21.652], [3.449, 7.505, 21.652], [1.702, 10.35, 23.663], [6.235, 3.32, 14.73], [8.701, 7.546, 23.609], [1.393, 10.716, 16.387], [10.077, 7.969, 14.461], [-0.051, 2.252, 21.66], [9.057, 10.087, 16.05], [7.165, 8.29, 17.758], [8.697, 3.664, 22.141], [3.417, 7.344, 19.505], [3.446, 2.254, 21.66], [5.202, 8.916, 22.133], [8.681, 2.915, 19.926], [3.451, 1.0, 23.243], [3.454, 10.032, 21.849], [0.478, 3.09, 17.693], [6.823, 2.084, 19.541], [-0.051, 4.779, 21.85], [6.799, 2.279, 16.046], [6.55, 6.852, 16.343], [6.958, 5.764, 17.977], [1.707, 8.639, 20.061], [2.243, 9.838, 12.459], [6.854, 5.424, 12.106], [3.575, 8.077, 12.514], [8.652, 8.774, 19.951], [3.849, 5.976, 11.234], [1.643, 5.264, 16.276], [5.144, 9.859, 17.898], [3.165, 8.62, 17.985], [5.282, 5.314, 16.154], [8.844, 6.201, 19.694], [2.19, 7.415, 14.487], [7.281, 0.556, 18.274], [-0.195, 0.711, 14.149], [3.94, 1.462, 13.844], [3.082, 4.629, 14.421], [5.372, 0.303, 13.725], [5.027, 9.918, 11.841], [1.848, 1.208, 13.105], [5.102, 4.55, 13.088], [9.159, 9.677, 14.098], [5.873, 0.643, 15.746], [0.938, 7.382, 12.255]]}, "run_times": ["melt and quench of 2 cells with the learned potential PET-MAD, 64 runs (170 atoms): 2,594 to 6,460 s each on 4 vCPUs (AMD EPYC, Intel Xeon).", "r²SCAN relaxation, 128 runs (170 atoms): 470 to 13,228 s each on 16 vCPUs (AMD EPYC, Intel Xeon).", "HSE06 single point, 4 runs (170 atoms): 803 to 1,091 s each on 16 vCPUs (AMD EPYC)."]}